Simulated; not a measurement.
{"material": "PtIn₂ on diamond(001)", "family": "contacts to diamond", "design": {"semiconductor": "diamond", "face": "(001)", "contact": "PtIn2", "termination": null}, "name": "PtIn₂ on diamond(001)", "semiconductor": "diamond", "semiconductor_face": "(001)", "contact": "PtIn2", "contact_structure": "relaxed from COD 9009697", "contact_space_group": "Fm-3m", "spin": "none, so any magnetic order is left out", "terminating_element": null, "segregated_element": null, "method": "Periodic cells of alternating semiconductor and contact, each with two interfaces and its own orientation of the contact, which takes the strain. The learned potential PET-MAD chose each cell's endings and arrangement. Our DFT code then relaxed all but the semiconductor's middle in r²SCAN (PAW, 480 eV). A barrier joins r²SCAN's Fermi level to the bulk's HSE06 band edges through the electrostatic potential in that middle, with spin–orbit coupling in the valence edge. It and the interface energy are means of the cell's two interfaces. The interface energy is against the bulk semiconductor and the strained contact, whose strain energy is the learned potential's, at the chemical potentials given, which are in the middle of any range that is left free, and against the pure element for any added atoms. That with no reservoir has each cell at the potentials that favour it least, of those that the two crystals allow. A relaxation has settled once its forces are under 0.12 eV/Å and the next step promises under 0.03 eV, or once they are under 0.35 eV/Å and two steps have gained under 0.03 eV.", "check_against_measurements": {"summary": "This method failed its comparison with measurements on such contacts. Against published hole barriers of 38 contacts on bare or terminated diamond, it was 0.62 eV off (root mean square), and 0.31 eV too high on average. The difference between two contacts or terminations was 0.66 eV off, which ties with the 0.67 eV of predicting none. Compounds and interface energies are unchecked. That comparison came before terminated faces were made to keep their order, and a rerun of most of those cases was no better. The calculated gap is 5.30 eV, against a measured 5.47 (as quoted by Baumann and Nemanich, Journal of Applied Physics 83, 2072, 1998). So these values are this method's, and aren't known to be a real contact's.", "properties": {}}, "notes": ["with one cell, the barrier is that of the arrangement found, and another search could give a different one", "every interface is clean and at 0 K; the search lets the outer 3 to 4 Å of each crystal mix, which for a reactive metal can take up most or all of the contact, as that may be only 11 Å thick", "the search is short and can miss the lowest arrangement, and the barriers have no image lowering or band bending", "the k-mesh is shifted to leave out the zone's centre, so states at a band's very edge aren't sampled; a negative barrier means that the Fermi level lies in the band, and its size is rough", "VASP supplied the band edges' small steps from the k-mesh to the true extrema, and the spin–orbit shift"], "electron_barrier_eV": 4.57, "hole_barrier_eV": 0.73, "hse06_band_gap_eV": 5.3, "interface_energy_J_per_m2": 4.75, "interface_energy_with_no_reservoir_J_per_m2": 5.01, "values_are": "means over the cells", "cells_without_a_result": 0, "barrier_standard_error_eV": 0.14, "barrier_standard_error_is": "from the 0.14 eV by which such a contact's cells usually scatter", "chemical_potentials_against_the_elements_eV": {"C": 0.0, "Pt": -0.91, "In": -0.46}, "cells": [{"contact_face": "(110)", "contact_strains_percent": [2.1, -3.7], "area_angstrom2": 57.1, "formula": "C196In24Pt14", "electron_barrier_eV": 4.57, "hole_barrier_eV": 0.73, "interface_energy_J_per_m2": 4.75, "k_mesh": [4, 4, 1], "largest_force_eV_per_angstrom": 0.293, "relaxation_settled": true, "thickest_mixed_layer_angstrom": 0.0, "contact_atoms": 38, "contact_atoms_over_3.6_angstrom_from_the_semiconductors": 24, "structure_from_the_learned_potential": {"lattice_angstrom": [[-7.553, 0.0, 0.0], [-2.518, -7.553, 0.0], [2.545, 0.732, 34.017]], "species": ["In", "Pt", "In", "Pt", "In", "In", "In", "Pt", "In", "Pt", "In", "Pt", "In", "C", "C", "C", "C", "C", "C", "C", "C", "C", "C", "C", "C", "C", "C", "C", "C", "C", "C", "C", "C", "C", "C", "C", "C", "C", "C", "C", "C", "C", "C", "C", "C", "C", "C", "C", "C", "C", "C", "C", "C", "C", "C", "C", "C", "C", "C", "C", "C", "C", "C", "C", "C", "C", "C", "C", "C", "C", "C", "C", "C", "C", "C", "C", "C", "C", "C", "C", "C", "C", "C", "C", "C", "C", "C", "C", "C", "C", "C", "C", "C", "C", "C", "C", "C", "C", "C", "C", "C", "C", "C", "C", "C", "C", "C", "C", "C", "C", "C", "C", "C", "C", "C", "C", "C", "C", "C", "C", "C", "C", "C", "C", "C", "C", "C", "C", "C", "C", "C", "C", "C", "C", "C", "C", "C", "C", "C", "C", "C", "C", "C", "C", "C", "C", "C", "C", "C", "C", "C", "C", "C", "C", "C", "C", "C", "C", "C", "C", "C", "C", "C", "C", "C", "C", "C", "C", "C", "C", "C", "C", "C", "C", "C", "C", "C", "C", "C", "C", "C", "C", "C", "C", "C", "C", "C", "C", "C", "C", "C", "C", "C", "C", "C", "C", "C", "C", "C", "C", "C", "C", "C", "C", "C", "C", "C", "C", "C", "Pt", "In", "In", "Pt", "In", "Pt", "In", "Pt", "In", "Pt", "In", "In", "In", "In", "In", "In", "In", "Pt", "Pt", "In", "In", "In", "In", "Pt", "Pt"], "cartesian_positions_angstrom": [[-3.798, -4.614, -14.051], [-3.768, -7.397, -14.052], [-6.414, -6.558, -14.018], [-6.318, -3.554, -14.008], [-1.432, -2.564, -13.961], [-6.243, -0.833, -13.917], [-7.598, -4.494, -11.892], [-2.624, -3.686, -11.795], [-2.455, -6.612, -11.744], [-5.025, -6.225, -11.738], [-5.13, -2.717, -11.573], [-7.528, -7.295, -11.359], [-2.28, -1.218, -10.695], [-5.299, -1.181, -9.829], [-2.514, -4.246, -9.705], [-5.042, -5.809, -9.686], [-7.54, -4.291, -9.678], [-5.042, -4.247, -9.628], [-7.556, -5.914, -9.633], [-2.504, -5.825, -9.629], [-4.004, -1.254, -9.024], [-0.796, -1.247, -8.947], [-8.787, -3.889, -8.908], [-3.78, -3.874, -8.893], [-6.304, -3.891, -8.876], [-3.756, -6.186, -8.881], [-6.531, -1.249, -8.87], [-6.298, -6.203, -8.863], [-8.824, -6.203, -8.836], [-1.182, -2.527, -8.111], [-3.813, -2.524, -8.126], [-3.795, 0.005, -8.103], [-3.707, -7.54, -8.09], [-6.332, -2.551, -8.04], [-8.851, -7.516, -8.008], [-6.296, -5.049, -7.868], [-3.774, -5.03, -7.883], [-8.806, -5.029, -7.872], [-2.512, -2.494, -7.228], [-2.506, -0.026, -7.206], [-5.049, -2.529, -7.16], [-5.047, 0.006, -7.144], [-7.547, -2.554, -7.117], [-2.517, -7.508, -7.1], [-2.516, -5.02, -7.039], [-5.031, -5.04, -7.04], [-7.552, -5.039, -7.025], [-2.511, -1.264, -6.299], [-5.033, -1.264, -6.263], [-7.554, -1.256, -6.243], [-2.513, -3.743, -6.235], [-5.029, -6.321, -6.227], [-5.036, -3.766, -6.209], [-7.553, -6.311, -6.196], [-2.515, -6.286, -6.182], [-7.556, -3.771, -6.188], [-3.769, -1.26, -5.371], [-1.262, -1.262, -5.361], [-6.292, -1.258, -5.353], [-3.771, -3.756, -5.338], [-6.287, -6.318, -5.33], [-1.265, -3.76, -5.324], [-3.778, -6.304, -5.325], [-6.292, -3.767, -5.32], [-8.809, -6.304, -5.313], [-3.774, -0.009, -4.453], [-3.775, -2.512, -4.457], [-3.78, -7.557, -4.449], [-6.293, -2.514, -4.448], [-1.261, -2.513, -4.446], [-8.811, -7.557, -4.444], [-3.779, -5.031, -4.448], [-6.29, -5.037, -4.448], [-8.814, -5.034, -4.44], [-2.518, -5.036, -3.561], [-2.518, -2.518, -3.561], [-7.553, -5.036, -3.561], [-7.553, -2.518, -3.561], [-7.553, 0.0, -3.561], [-5.036, -5.036, -3.561], [-5.036, -2.518, -3.561], [-5.036, 0.0, -3.561], [-2.518, 0.0, -3.561], [-2.518, -3.777, -2.67], [-2.518, -1.259, -2.67], [-7.553, -3.777, -2.67], [-7.553, -1.259, -2.67], [-2.518, -6.294, -2.67], [-5.036, -3.777, -2.67], [-5.036, -1.259, -2.67], [-7.553, -6.294, -2.67], [-5.036, -6.294, -2.67], [-8.812, -6.294, -1.78], [-1.259, -3.777, -1.78], [-6.294, -6.294, -1.78], [-6.294, -3.777, -1.78], [-6.294, -1.259, -1.78], [-3.777, -6.294, -1.78], [-3.777, -3.777, -1.78], [-3.777, -1.259, -1.78], [-1.259, -1.259, -1.78], [-8.812, -5.036, -0.89], [-1.259, -2.518, -0.89], [-6.294, -5.036, -0.89], [-6.294, -2.518, -0.89], [-6.294, 0.0, -0.89], [-3.777, -5.036, -0.89], [-3.777, -2.518, -0.89], [-3.777, 0.0, -0.89], [-1.259, 0.0, -0.89], [-7.553, -7.553, 0.0], [-7.553, -5.036, 0.0], [-5.036, -7.553, 0.0], [-5.036, -5.036, 0.0], [-5.036, -2.518, 0.0], [-2.518, -7.553, 0.0], [-2.518, -5.036, 0.0], [-2.518, -2.518, 0.0], [-7.553, -2.518, 0.0], [-7.553, -6.294, 0.89], [-7.553, -3.777, 0.89], [-5.036, -6.294, 0.89], [-5.036, -3.777, 0.89], [-5.036, -1.259, 0.89], [-2.518, -6.294, 0.89], [-2.518, -3.777, 0.89], [-2.518, -1.259, 0.89], [-7.553, -1.259, 0.89], [-3.777, -1.259, 1.78], [-6.294, -6.294, 1.78], [-1.259, -1.259, 1.78], [-3.777, -6.294, 1.78], [-3.777, -3.777, 1.78], [-6.294, -1.259, 1.78], [-8.812, -6.294, 1.78], [-8.812, -3.777, 1.78], [-6.294, -3.777, 1.78], [-6.294, -7.553, 2.67], [-6.294, -5.036, 2.67], [-3.777, -7.553, 2.67], [-3.777, -5.036, 2.67], [-3.777, -2.518, 2.67], [-8.812, -7.553, 2.67], [-8.812, -5.036, 2.67], [-1.259, -2.518, 2.67], [-6.294, -2.518, 2.67], [-2.518, -2.518, 3.561], [-2.518, 0.0, 3.561], [-7.553, -2.518, 3.561], [-2.518, -7.553, 3.561], [-2.518, -5.036, 3.561], [-5.036, -2.518, 3.561], [-7.553, -7.553, 3.561], [-7.553, -5.036, 3.561], [-5.036, -5.036, 3.561], [-7.551, -6.293, 4.441], [-2.52, -6.301, 4.44], [-5.038, -6.302, 4.441], [-5.037, -3.765, 4.446], [-7.55, -3.776, 4.449], [-2.511, -3.77, 4.442], [-7.55, -1.255, 4.452], [-2.519, -1.263, 4.46], [-5.04, -1.265, 4.453], [-6.291, -6.296, 5.328], [-8.813, -6.299, 5.323], [-3.781, -6.306, 5.321], [-3.772, -3.766, 5.329], [-6.293, -3.766, 5.341], [-8.809, -3.777, 5.336], [-6.299, -1.252, 5.348], [-3.787, -1.266, 5.356], [-1.248, -1.258, 5.35], [-3.782, -5.033, 6.18], [-8.829, -5.037, 6.201], [-6.278, -5.031, 6.2], [-6.318, -2.509, 6.251], [-3.797, -0.003, 6.234], [-1.259, -0.0, 6.241], [-8.794, -7.551, 6.237], [-1.229, -2.52, 6.244], [-3.777, -2.524, 6.263], [-7.548, -5.045, 7.022], [-2.591, -5.026, 7.083], [-4.97, -5.036, 7.089], [-10.026, -7.53, 7.103], [-2.422, -2.518, 7.13], [-2.586, 0.004, 7.117], [-5.112, -2.526, 7.125], [-7.536, -7.549, 7.177], [-7.563, -2.528, 7.209], [-2.529, -6.269, 7.98], [-7.542, -6.219, 7.993], [-5.034, -6.282, 7.994], [-2.501, -3.793, 8.029], [-7.547, -3.902, 8.036], [-5.045, -3.795, 8.022], [-2.502, -1.246, 8.053], [-5.072, -1.297, 8.095], [-7.543, -1.171, 8.104], [-8.812, -5.907, 8.779], [-3.785, -6.643, 8.79], [-3.771, -3.317, 8.773], [-3.768, -1.758, 8.801], [-6.275, -5.889, 8.805], [-8.814, -4.286, 8.814], [-6.278, -4.266, 8.835], [-1.271, -0.755, 8.909], [-6.304, -1.148, 8.958], [-8.987, -7.171, 10.473], [-6.342, -2.723, 10.574], [-6.341, -7.333, 10.709], [-3.663, -2.65, 10.81], [-3.806, -5.667, 10.86], [-1.186, -1.263, 10.967], [-8.907, -4.113, 11.031], [-5.044, -6.617, 13.102], [-4.938, -3.812, 13.109], [-7.557, -2.97, 13.12], [-7.432, -0.134, 13.11], [-7.6, -5.757, 13.154], [-2.608, -1.872, 13.257], [-3.83, -5.706, 15.395], [-6.345, -1.966, 15.395], [-8.782, -3.911, 15.405], [-3.74, -0.096, 15.432], [-3.787, -2.929, 15.496], [-8.832, -6.712, 15.431], [-7.583, -5.729, 17.706], [-2.55, -1.911, 17.728], [-4.996, -3.886, 17.782], [-7.496, -0.127, 17.707], [-7.557, -2.932, 17.687], [-5.031, -6.69, 17.701]]}, "structure_relaxed_in_r2scan": {"lattice_angstrom": [[-7.553, 0.0, 0.0], [-2.518, -7.553, 0.0], [2.571, 0.705, 34.063]], "species": ["In", "Pt", "In", "Pt", "In", "In", "In", "Pt", "In", "Pt", "In", "Pt", "In", "C", "C", "C", "C", "C", "C", "C", "C", "C", "C", "C", "C", "C", "C", "C", "C", "C", "C", "C", "C", "C", "C", "C", "C", "C", "C", "C", "C", "C", "C", "C", "C", "C", "C", "C", "C", "C", "C", "C", "C", "C", "C", "C", "C", "C", "C", "C", "C", "C", "C", "C", "C", "C", "C", "C", "C", "C", "C", "C", "C", "C", "C", "C", "C", "C", "C", "C", "C", "C", "C", "C", "C", "C", "C", "C", "C", "C", "C", "C", "C", "C", "C", "C", "C", "C", "C", "C", "C", "C", "C", "C", "C", "C", "C", "C", "C", "C", "C", "C", "C", "C", "C", "C", "C", "C", "C", "C", "C", "C", "C", "C", "C", "C", "C", "C", "C", "C", "C", "C", "C", "C", "C", "C", "C", "C", "C", "C", "C", "C", "C", "C", "C", "C", "C", "C", "C", "C", "C", "C", "C", "C", "C", "C", "C", "C", "C", "C", "C", "C", "C", "C", "C", "C", "C", "C", "C", "C", "C", "C", "C", "C", "C", "C", "C", "C", "C", "C", "C", "C", "C", "C", "C", "C", "C", "C", "C", "C", "C", "C", "C", "C", "C", "C", "C", "C", "C", "C", "C", "C", "C", "C", "C", "C", "C", "C", "C", "Pt", "In", "In", "Pt", "In", "Pt", "In", "Pt", "In", "Pt", "In", "In", "In", "In", "In", "In", "In", "Pt", "Pt", "In", "In", "In", "In", "Pt", "Pt"], "cartesian_positions_angstrom": [[-3.742, -4.612, -14.045], [-3.704, -7.389, -14.072], [-6.367, -6.567, -14.074], [-6.267, -3.598, -14.032], [-1.356, -2.573, -13.987], [-6.19, -0.851, -13.911], [-7.535, -4.542, -11.885], [-2.537, -3.676, -11.803], [-2.477, -6.577, -11.726], [-5.066, -6.316, -11.766], [-5.079, -2.796, -11.56], [-7.573, -7.395, -11.338], [-2.291, -1.232, -10.64], [-5.339, -1.168, -9.808], [-2.515, -4.225, -9.701], [-5.046, -5.82, -9.719], [-7.543, -4.286, -9.693], [-5.046, -4.217, -9.648], [-7.564, -5.931, -9.624], [-2.505, -5.821, -9.653], [-3.992, -1.253, -9.036], [-0.79, -1.247, -8.969], [-8.792, -3.881, -8.91], [-3.779, -3.86, -8.892], [-6.307, -3.886, -8.877], [-3.767, -6.185, -8.9], [-6.546, -1.254, -8.872], [-6.298, -6.217, -8.871], [-8.821, -6.209, -8.841], [-1.182, -2.53, -8.12], [-3.802, -2.523, -8.117], [-3.79, 0.007, -8.097], [-3.711, -7.531, -8.106], [-6.328, -2.554, -8.04], [-8.847, -7.513, -8.007], [-6.296, -5.048, -7.879], [-3.78, -5.032, -7.896], [-8.81, -5.029, -7.88], [-2.501, -2.498, -7.222], [-2.5, -0.027, -7.206], [-5.045, -2.532, -7.169], [-5.043, 0.013, -7.153], [-7.549, -2.562, -7.125], [-2.525, -7.509, -7.11], [-2.522, -5.023, -7.047], [-5.033, -5.04, -7.047], [-7.554, -5.036, -7.033], [-2.512, -1.265, -6.295], [-5.033, -1.262, -6.276], [-7.55, -1.262, -6.254], [-2.519, -3.749, -6.233], [-5.032, -6.319, -6.23], [-5.038, -3.764, -6.214], [-7.554, -6.306, -6.201], [-2.519, -6.288, -6.19], [-7.554, -3.77, -6.188], [-3.775, -1.26, -5.374], [-1.256, -1.26, -5.368], [-6.288, -1.26, -5.358], [-3.778, -3.76, -5.339], [-6.29, -6.315, -5.335], [-1.265, -3.761, -5.329], [-3.781, -6.308, -5.33], [-6.291, -3.768, -5.322], [-8.812, -6.301, -5.318], [-3.774, -0.008, -4.456], [-3.775, -2.512, -4.46], [-3.78, -7.56, -4.452], [-6.293, -2.514, -4.449], [-1.262, -2.51, -4.452], [-8.811, -7.558, -4.449], [-3.778, -5.036, -4.45], [-6.29, -5.038, -4.447], [-8.814, -5.032, -4.443], [-2.518, -5.036, -3.561], [-2.518, -2.518, -3.561], [-7.553, -5.036, -3.561], [-7.553, -2.518, -3.561], [-7.553, 0.0, -3.561], [-5.036, -5.036, -3.561], [-5.036, -2.518, -3.561], [-5.036, 0.0, -3.561], [-2.518, 0.0, -3.561], [-2.518, -3.777, -2.67], [-2.518, -1.259, -2.67], [-7.553, -3.777, -2.67], [-7.553, -1.259, -2.67], [-2.518, -6.294, -2.67], [-5.036, -3.777, -2.67], [-5.036, -1.259, -2.67], [-7.553, -6.294, -2.67], [-5.036, -6.294, -2.67], [-8.812, -6.294, -1.78], [-1.259, -3.777, -1.78], [-6.294, -6.294, -1.78], [-6.294, -3.777, -1.78], [-6.294, -1.259, -1.78], [-3.777, -6.294, -1.78], [-3.777, -3.777, -1.78], [-3.777, -1.259, -1.78], [-1.259, -1.259, -1.78], [-8.812, -5.036, -0.89], [-1.259, -2.518, -0.89], [-6.294, -5.036, -0.89], [-6.294, -2.518, -0.89], [-6.294, 0.0, -0.89], [-3.777, -5.036, -0.89], [-3.777, -2.518, -0.89], [-3.777, 0.0, -0.89], [-1.259, 0.0, -0.89], [-7.553, -7.553, 0.0], [-7.553, -5.036, 0.0], [-5.036, -7.553, 0.0], [-5.036, -5.036, 0.0], [-5.036, -2.518, 0.0], [-2.518, -7.553, 0.0], [-2.518, -5.036, 0.0], [-2.518, -2.518, 0.0], [-7.553, -2.518, 0.0], [-7.553, -6.294, 0.89], [-7.553, -3.777, 0.89], [-5.036, -6.294, 0.89], [-5.036, -3.777, 0.89], [-5.036, -1.259, 0.89], [-2.518, -6.294, 0.89], [-2.518, -3.777, 0.89], [-2.518, -1.259, 0.89], [-7.553, -1.259, 0.89], [-3.777, -1.259, 1.78], [-6.294, -6.294, 1.78], [-1.259, -1.259, 1.78], [-3.777, -6.294, 1.78], [-3.777, -3.777, 1.78], [-6.294, -1.259, 1.78], [-8.812, -6.294, 1.78], [-8.812, -3.777, 1.78], [-6.294, -3.777, 1.78], [-6.294, -7.553, 2.67], [-6.294, -5.036, 2.67], [-3.777, -7.553, 2.67], [-3.777, -5.036, 2.67], [-3.777, -2.518, 2.67], [-8.812, -7.553, 2.67], [-8.812, -5.036, 2.67], [-1.259, -2.518, 2.67], [-6.294, -2.518, 2.67], [-2.518, -2.518, 3.561], [-2.518, 0.0, 3.561], [-7.553, -2.518, 3.561], [-2.518, -7.553, 3.561], [-2.518, -5.036, 3.561], [-5.036, -2.518, 3.561], [-7.553, -7.553, 3.561], [-7.553, -5.036, 3.561], [-5.036, -5.036, 3.561], [-7.55, -6.294, 4.445], [-2.517, -6.301, 4.445], [-5.032, -6.301, 4.446], [-5.037, -3.767, 4.447], [-7.554, -3.777, 4.447], [-2.519, -3.767, 4.45], [-7.556, -1.254, 4.455], [-2.519, -1.262, 4.46], [-5.044, -1.266, 4.459], [-6.289, -6.3, 5.331], [-8.81, -6.299, 5.331], [-3.776, -6.303, 5.332], [-3.779, -3.765, 5.339], [-6.297, -3.776, 5.336], [-8.81, -3.77, 5.335], [-6.303, -1.265, 5.353], [-3.786, -1.264, 5.354], [-1.254, -1.259, 5.357], [-3.782, -5.034, 6.193], [-8.824, -5.034, 6.2], [-6.28, -5.037, 6.204], [-6.32, -2.524, 6.254], [-3.79, -0.002, 6.24], [-1.262, -0.001, 6.245], [-8.8, -7.556, 6.238], [-1.241, -2.521, 6.252], [-3.78, -2.518, 6.258], [-7.549, -5.041, 7.034], [-2.581, -5.032, 7.087], [-4.978, -5.034, 7.101], [-10.03, -7.533, 7.107], [-2.437, -2.513, 7.143], [-2.581, -0.001, 7.13], [-5.109, -2.541, 7.129], [-7.538, -7.543, 7.17], [-7.568, -2.53, 7.208], [-2.525, -6.28, 7.98], [-7.544, -6.226, 7.996], [-5.038, -6.282, 8.002], [-2.498, -3.797, 8.035], [-7.552, -3.889, 8.038], [-5.047, -3.8, 8.044], [-2.506, -1.249, 8.071], [-5.066, -1.295, 8.084], [-7.548, -1.185, 8.098], [-8.816, -5.929, 8.764], [-3.788, -6.636, 8.806], [-3.765, -3.312, 8.78], [-3.778, -1.773, 8.796], [-6.28, -5.906, 8.833], [-8.813, -4.284, 8.831], [-6.296, -4.225, 8.858], [-1.269, -0.781, 8.909], [-6.299, -1.15, 8.942], [-8.954, -7.217, 10.477], [-6.352, -2.68, 10.594], [-6.303, -7.377, 10.654], [-3.682, -2.717, 10.828], [-3.796, -5.633, 10.831], [-1.251, -1.184, 10.977], [-8.873, -4.056, 11.011], [-5.049, -6.648, 13.082], [-4.952, -3.846, 13.123], [-7.548, -2.98, 13.147], [-7.456, -0.14, 13.132], [-7.626, -5.818, 13.089], [-2.593, -1.907, 13.264], [-3.822, -5.747, 15.408], [-6.319, -1.988, 15.435], [-8.748, -3.94, 15.43], [-3.721, -0.116, 15.472], [-3.761, -2.96, 15.472], [-8.808, -6.731, 15.416], [-7.535, -5.756, 17.685], [-2.51, -1.964, 17.707], [-4.941, -3.92, 17.786], [-7.438, -0.157, 17.726], [-7.503, -2.961, 17.734], [-4.979, -6.736, 17.753]]}}], "notes_on_the_results": {"notes": ["the search could add or remove atoms at the chemical potentials given, as if from a reservoir, and the interface energy includes what that gained; had the two crystals been their only source, with pure elements left over, the same cells would give 5.01 J/m², or less if those elements reacted in turn"]}, "run_times": ["structure search with the learned potential PET-MAD (234 atoms): 1,654 s on 16 vCPUs (AMD EPYC).", "r²SCAN relaxation in our DFT code (234 atoms): 411 s on 16 vCPUs (Intel Xeon).", "r²SCAN single point in our DFT code (234 atoms): 640 s on 16 vCPUs (Intel Xeon)."]}